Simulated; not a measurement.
{"material": "amorphous Al₄₇Si₂₁Hf₁₉Ti₁₃ oxide", "nominal_atomic_percent": {"Al": 17.0, "Hf": 6.87, "O": 63.83, "Si": 7.59, "Ti": 4.7}, "how_its_cells_were_made": "The learned potential PET-MAD-S 1.6 cooled 6 melts of about 100 atoms (starting temperature 3200 to 3900 K) at 70 to 87 K/ps, with its pressure corrected to DFT's, to 45% of their starting temperature, and then to 300 K in a few ps. VASP, in r²SCAN+rVV10 without spin, then relaxed each glass's atoms and volume at 0 K. Springs kept the hot anions from pairing. So fast a quench leaves more disorder than a real glass has, and the composition may really crystallise or unmix.", "cell": "Number 3 of 6. One cell's values scatter about the glass's.", "atoms_in_the_cell": {"Al": 16, "Hf": 6, "O": 62, "Si": 8, "Ti": 5}, "structure": {"method": "A learned potential's quench, last relaxed in r²SCAN+rVV10 by our DFT code.", "cubic_cell_side_angstrom": 10.397, "positions_angstrom": {"Al": [[6.86, 9.48, 2.6], [9.58, 1.6, 9.99], [2.29, 5.39, 9.69], [4.43, 4.26, 7.75], [6.88, 2.88, 5.8], [10.36, 3.0, 5.42], [8.44, 6.42, 9.18], [9.24, 4.82, 3.93], [6.98, 0.26, 6.86], [0.98, 6.63, 2.1], [0.32, 8.65, 10.26], [7.24, 4.85, 1.27], [9.12, 3.77, 7.67], [9.92, 9.61, 2.67], [0.31, 5.85, 6.75], [6.18, 8.24, 7.57]], "Hf": [[1.91, 2.63, 8.37], [6.6, 2.48, 9.38], [5.07, 7.69, 10.32], [0.41, 3.67, 1.5], [2.86, 7.42, 7.67], [7.98, 2.23, 2.55]], "O": [[8.32, 5.98, 4.83], [6.95, 3.12, 0.87], [0.34, 3.16, 7.31], [6.59, 2.05, 4.22], [0.03, 9.82, 4.45], [8.63, 2.75, 8.95], [2.09, 6.72, 3.56], [3.51, 6.6, 9.62], [5.68, 9.61, 6.26], [7.28, 9.53, 8.17], [2.25, 0.73, 8.01], [3.28, 8.41, 5.95], [1.23, 5.35, 0.63], [9.64, 2.94, 3.74], [3.21, 4.0, 9.12], [0.16, 4.79, 5.34], [10.3, 5.28, 2.61], [2.74, 9.33, 3.74], [0.09, 9.96, 6.96], [4.91, 1.5, 9.88], [4.1, 9.52, 0.26], [3.44, 3.02, 6.86], [0.12, 0.1, 9.5], [8.36, 0.54, 5.85], [6.07, 0.74, 1.75], [4.18, 5.83, 6.8], [4.61, 8.3, 8.32], [3.93, 1.26, 4.92], [2.05, 3.04, 2.25], [8.32, 0.13, 2.86], [5.86, 4.31, 5.88], [8.43, 5.4, 0.16], [1.44, 2.04, 5.32], [9.5, 2.13, 1.27], [5.9, 4.12, 8.65], [6.79, 7.19, 9.02], [0.75, 2.73, 9.96], [9.21, 5.53, 7.79], [8.63, 8.37, 5.88], [3.62, 0.78, 1.95], [4.73, 3.0, 2.57], [9.38, 7.91, 9.3], [6.43, 1.87, 7.21], [5.88, 6.01, 1.39], [3.55, 5.2, 2.13], [5.03, 6.17, 4.08], [3.23, 3.83, 4.45], [1.55, 7.95, 0.94], [7.82, 4.32, 2.85], [1.04, 7.35, 6.2], [6.69, 8.8, 0.87], [0.06, 7.9, 3.08], [7.96, 0.68, 10.08], [5.36, 9.83, 3.67], [4.21, 7.74, 1.92], [7.26, 8.07, 3.58], [1.56, 5.78, 8.09], [9.38, 9.12, 0.98], [1.58, 8.66, 8.75], [8.55, 3.28, 6.09], [1.08, 10.29, 1.93], [6.39, 7.07, 6.07]], "Si": [[9.47, 9.79, 5.73], [7.72, 7.42, 4.94], [1.05, 10.1, 8.2], [3.34, 3.78, 2.82], [2.94, 2.54, 5.38], [4.7, 0.55, 0.73], [4.67, 6.31, 2.49], [5.35, 5.81, 5.62]], "Ti": [[1.43, 8.05, 4.47], [5.07, 1.4, 3.31], [8.02, 9.26, 10.04], [2.6, 9.44, 1.89], [4.21, 9.7, 5.09]]}}, "density": {"method": "The volume that VASP's r²SCAN+rVV10 gave after the learned potential's quench.", "known_error": "It was 4% from the measured density (root mean square) in 45 oxide glasses and dense films.", "g_per_cm3": 4.37}, "thermal_conductivity": {"method": "Calculated by the harmonic theory of Allen and Feldman, in r²SCAN+rVV10 without spin, by our plane-wave PAW DFT code. That relaxed the cell's atoms again at its volume, to 0.003 eV/Å, and found its force constants by perturbation theory, at 500 eV and Γ. They were interpolated to 4×4×4 wavevectors, with the long-ranged forces of the Born charges. A mode's diffusivity sums its couplings to the others by the heat flux, and we gave that sum's delta function a Gaussian's standard deviation of 1.4 meV, which is four spacings of the lower half of the modes. The modes have Bose–Einstein statistics, and the structure is frozen at every temperature. Anharmonicity, the long free paths of sound waves, any electrons' heat and a film's interfaces are left out.", "known_error": "It usually reads low, and it failed its check on films. For about 55 bulk oxide glasses at room temperature, it gave a median 0.8 of the measured value, and 0.65 to 1.1 for eight in ten. About a quarter of those were measured as diffusivities, which we multiplied by our own heat capacities. For 19 oxide and nitride films the median was 0.8 too, but that range was 0.5 to 1.6, and it predicted the changes between one laboratory's films no better than assuming none. In–Zn and In–Ga–Zn oxides read 0.45 to 0.75, and no oxide of Hf or Zr could be checked. Other temperatures are nearly unchecked, and the cold values can be much lower still, as Si₃N₄'s was at 100 K.", "at_300_k_w_per_m_k": 0.929, "along_x_y_and_z_at_300_k_w_per_m_k": [0.85, 0.909, 1.03], "by_temperature_w_per_m_k": {"100 K": 0.394, "150 K": 0.589, "200 K": 0.738, "250 K": 0.848, "300 K": 0.929, "400 K": 1.04, "500 K": 1.1, "600 K": 1.14}}, "dielectric_response": {"method": "Perturbation theory in r²SCAN+rVV10 by our DFT code, on a shifted 2×2×2 mesh, with the ions' part from the harmonic modes at Γ. One soft mode can dominate that part in a cell.", "known_error": "These weren't themselves checked against measurements. In 356 oxide cells both constants were a median 2% above those of a method in VASP, whose static constant erred by about 25% against measured oxides. That one was 1.6 to 1.8 times too high for five of nine films with much La or Zr, and only 0.4 to 0.6 of the four highest measured constants, those of Nb₂O₅, SrTa₂O₆, LaLuO₃ and a bismuth borate.", "electronic_dielectric_constant": 3.33, "static_dielectric_constant": 10.5, "mean_born_charges_e": {"Al": 2.93, "Hf": 4.74, "O": -2.0, "Si": 3.38, "Ti": 4.27}}, "run_times": ["r²SCAN+rVV10 relaxation, perturbation theory with a field and Allen–Feldman sums in our DFT code (97 atoms): 426 s on 16 vCPUs (AMD EPYC)."]}